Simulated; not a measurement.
{"formula": "Cs2Ce2TeS3", "space_group": "P3m1", "property": "band gap", "method": {"name": "HSE06, without phonons or spin–orbit coupling", "program": "dft", "known_error": "We have no test on such magnets, and in our tests on 44 magnetic insulators of 3d metals HSE06 missed the measured gap by 0.7 eV on average."}, "notes": ["The least direct gap is taken within one spin.", "Spin–orbit coupling, which is left out, may narrow this gap.", "In our tests on 257 tellurides, it took 0.2 eV off the gap in the median, and up to 0.6.", "The remaining notes are on the crystal's structure and ground state.", "r²SCAN leaves the 4f electron of trivalent Ce at the Fermi level, which can make an insulator a metal. A partly filled 4f shell has several states in r²SCAN, and a calculation can end in one that is up to 0.1 eV per atom above the lowest.", "r²SCAN+rVV10 can choose the wrong magnetic order, or give one to a crystal that really has none."], "caution": "The crystal's structure or ground state is in some doubt; see the notes after the results.", "values": {"band_gap_eV": 2.02, "gap_type": "between opposite spins", "valence_top_at": "Γ", "conduction_bottom_at": "M", "least_direct_gap_eV": 2.59, "least_direct_gap_at": "M", "band_gap_with_spin_orbit_eV": null}, "structure": {"cell": {"a": 4.345, "c": 16.504}, "sites": [["Cs", "1a", 0, 0, 0], ["Cs", "1b", "1/3", "2/3", 0.4781], ["Ce", "1c", "2/3", "1/3", 0.2387], ["Ce", "1c", "2/3", "1/3", 0.7617], ["Te", "1a", 0, 0, 0.6447], ["S", "1a", 0, 0, 0.327], ["S", "1b", "1/3", "2/3", 0.1494], ["S", "1b", "1/3", "2/3", 0.8484]], "relaxed_in": "r²SCAN+rVV10", "starting_structure": "a calculated one from the Open Quantum Materials Database"}, "ground_state": {"method": "r²SCAN+rVV10", "program": "dft", "energy_above_hull_meV_per_atom": 20, "band_gap_eV": 0.69, "band_gap_with_spin_orbit_eV": 0.64, "magnetic_order": "ferromagnetic", "kind_of_order_is_decided_in_this_method": false}, "notes_on_the_results": {"notes": ["The valence top is in the minority spin, and the conduction bottom in the other.", "HSE06 with spin–orbit coupling isn't set up here for magnets. The change that the coupling makes in r²SCAN+rVV10 would leave a gap of 1.97 eV, but what it does to this partly filled shell there needn't hold in HSE06.", "The remaining notes are on the crystal's structure and ground state.", "The magnetic order is undecided, since the lowest states are too close to rank with confidence.", "The gap depends on the order: in r²SCAN+rVV10 and on the same k-points, another state, with opposed spins and no net moment, has a gap that is 0.08 eV wider.", "A run with spin–orbit coupling can settle in several states, so it was started both afresh and from the saved density of a run without the coupling. The start from the density gives the values with the coupling, since it ended 129 meV per Ce atom below the fresh start, which had no gap, or one under 0.05 eV. These starts can't rule out a still lower state. Each run that read the density was on the DFT code, and its time includes a repeat of the run that saved it."]}, "run_times": {"this_property": ["HSE06 single point with band energies (8 atoms, 36 k-points, bands at 3 k-points, spin-polarised): 2.9 min on 16 vCPUs (Intel Xeon)."]}}